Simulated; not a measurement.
{"formula": "La2TiO5", "space_group": "Pnma", "property": "infrared spectrum", "method": {"name": "r²SCAN, from the harmonic vibrations at Γ and the Born charges", "program": "dft", "known_error": "In our tests of r²SCAN on 200 measured infrared and Raman lines of 41 crystals, half of the frequencies were within 1.6% and nine in ten within 7%, soft ones worst, but no intensity was compared with a measurement."}, "notes": ["By symmetry, the optical modes are 16Ag + 8B1g + 16B2g + 8B3g, seen in Raman spectra alone; 15B1u + 7B2u + 15B3u, seen in infrared spectra alone; and 8Au, seen in neither.", "The lines are at their harmonic, transverse frequencies. Stability away from Γ wasn't calculated. Only some are described one by one, mostly the strongest. Intensities are areas, averaged over directions and for a mole of the formula as it's written. A relative one has the largest as 100, and is null where symmetry forbids the line. Brackets give the direction of the field that is absorbed. Only the main shares of the kinetic energy are given. A line with no motion named may still stretch bonds.", "The remaining notes are on the crystal's structure and ground state.", "In a wide-gap oxide of Ti, V, Nb, Ta, Mo or W, the gap in r²SCAN is typically 0 to 15% below the measured edge of absorption, by our tests."], "structure": {"cell": {"a": 11.037, "b": 3.929, "c": 11.432}, "sites": [["La", "4c", 0.096, 0.25, 0.2157], ["La", "4c", 0.1364, 0.25, 0.5607], ["Ti", "4c", 0.1934, 0.25, 0.8722], ["O", "4c", 0.0384, 0.25, 0.83], ["O", "4c", 0.2264, 0.25, 0.0337], ["O", "4c", 0.2618, 0.25, 0.3758], ["O", "4c", 0.281, 0.25, 0.7298], ["O", "4c", 0.4915, 0.25, 0.102]], "relaxed_in": "r²SCAN", "starting_structure": "a measured one from the Crystallography Open Database"}, "values": {"infrared_active_lines": 37, "strongest_line_cm-1": 239, "its_intensity_km_per_mol": 2098, "total_intensity_km_per_mol": 8741, "highest_polar_longitudinal_frequency_cm-1": 849, "lines": [{"frequency_cm-1": 47, "symmetry": "B3g", "relative_intensity": null, "raman_active": true, "kinetic_energy": "Ti 63%, La 24%", "motion": "stretches Ti–O"}, {"frequency_cm-1": 77, "symmetry": "B2u (∥ b)", "relative_intensity": 34, "raman_active": false, "kinetic_energy": "Ti 82%", "motion": "stretches Ti–O"}, {"frequency_cm-1": 207, "symmetry": "B3u (∥ a)", "relative_intensity": 15, "raman_active": false, "kinetic_energy": "O 46%, La 36%, Ti 18%"}, {"frequency_cm-1": 239, "symmetry": "B2u (∥ b)", "relative_intensity": 100, "raman_active": false, "kinetic_energy": "O 79%, La 21%"}, {"frequency_cm-1": 255, "symmetry": "B3u (∥ a)", "relative_intensity": 17, "raman_active": false, "kinetic_energy": "O 93%"}, {"frequency_cm-1": 288, "symmetry": "B1u (∥ c)", "relative_intensity": 17, "raman_active": false, "kinetic_energy": "O 90%"}, {"frequency_cm-1": 547, "symmetry": "B1u (∥ c)", "relative_intensity": 62, "raman_active": false, "kinetic_energy": "O 64%, Ti 35%", "motion": "stretches Ti–O"}, {"frequency_cm-1": 602, "symmetry": "B3u (∥ a)", "relative_intensity": 36, "raman_active": false, "kinetic_energy": "O 69%, Ti 30%", "motion": "stretches Ti–O"}, {"frequency_cm-1": 793, "symmetry": "B3u (∥ a)", "relative_intensity": 26, "raman_active": false, "kinetic_energy": "O 77%, Ti 23%", "motion": "stretches Ti–O"}, {"frequency_cm-1": 827, "symmetry": "B1u (∥ c)", "relative_intensity": 3, "raman_active": false, "kinetic_energy": "O 76%, Ti 24%", "motion": "stretches Ti–O"}], "all_absorbing_lines_cm-1": [77, 79, 91, 101, 111, 114, 129, 156, 168, 176, 195, 207, 224, 238, 239, 255, 255, 273, 288, 317, 326, 342, 355, 377, 416, 416, 440, 447, 473, 497, 509, 547, 602, 669, 693, 793, 827], "their_relative_intensities": [34, 0, 0, 0, 1, 3, 1, 0, 13, 9, 1, 15, 9, 1, 100, 12, 17, 1, 17, 0, 4, 1, 13, 14, 2, 3, 9, 1, 4, 1, 1, 62, 36, 0, 2, 26, 3]}, "ground_state": {"method": "r²SCAN", "program": "dft", "energy_above_hull_meV_per_atom": 0, "magnetic_order": "none"}, "notes_on_the_results": {"notes": ["The Born charges, as means over directions and each element's atoms, are 4.14 for La, 4.52 for Ti and −2.56 for O."]}, "run_times": {"this_property": ["r²SCAN DFPT Γ-point phonons, permittivity and Born charges with their ground state (32 atoms, 20 k-points, 80-point k-mesh for the field's response in a reduced basis): 9.1 min on 16 vCPUs (AMD EPYC)."]}}